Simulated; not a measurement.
{"formula": "ScVO2(SeO3)2", "space_group": "P2_1/c", "property": "orbital make-up of the electronic states", "method": {"name": "r²SCAN, with Löwdin's projections of the states", "program": "our DFT code", "known_error": "In our tests on 61 crystals, our DFT code and VASP agreed within 0.05 eV on a centre and 1 point on a share nine times in ten, but another choice of orbitals often changes a share by 10 to 60% of itself, and typically moves a centre by 0.1 eV, or by 0.3 for an early metal's d and 0.7 for a metal's p."}, "notes": ["Our DFT code projects the states on free atoms' orbitals, made orthogonal by Löwdin's method, and our own script averages over energy, so counts and shares are approximate.", "A shell's centre is the mean energy of the middle 80% of its filled states, over all its element's atoms, and its marks are the means around their 10% and 90% points. Its count includes its share of the bonds, so a formally empty shell has one too.", "What a shell has below the lowest energy that is counted, as in the 2s bands of N, O and F, is left out, so its count can be short.", "Energies are from the valence-band top, and states are counted down to −12 eV. A shell may have gaps between its marks, so its centre is a mean and needn't be a level. Weight in a distant band can pull a mark far out, and the centre too.", "The shares of the highest filled and the lowest empty state are means over any states that are degenerate with them. Those within 0.3 eV can differ, since a flatter band nearby can outweigh that state.", "The rest of the states lies in shells that aren't named, such as most elements' outer s, or in no orbital, as between the atoms. Most metals' empty p shells aren't projected on, so their neighbours' counts and shares take in part of that weight.", "The d shell of Sc is wide enough to take in part of the neighbours' states, so its weight in the filled states can be too high.", "These states are calculated without spin–orbit coupling, which would split Se 4p.", "The remaining notes are on the crystal's structure and ground state.", "A real form can lie above another if it is made at high pressure or temperature. DFT can also misrank two forms, as r²SCAN puts rutile above anatase, and hcp Co above bcc.", "In our tests on thirteen oxides of pentavalent V, the gap in r²SCAN was from 13% narrower than the measured one to 30% wider, and more often wider."], "caution": "The crystal's structure or ground state is in some doubt; see the notes after the results.", "structure": {"cell": {"a": 6.621, "b": 15.919, "c": 6.683, "beta": 92.87}, "sites": [["Sc", "4e", 0.0584, 0.1983, 0.3555], ["V", "4e", 0.3314, 0.0166, 0.3152], ["Se", "4e", 0.0417, 0.1049, 0.851], ["Se", "4e", 0.4338, 0.684, 0.9731], ["O", "4e", 0.0247, 0.1766, 0.0361], ["O", "4e", 0.07, 0.1818, 0.6776], ["O", "4e", 0.1205, 0.0688, 0.3676], ["O", "4e", 0.2088, 0.5809, 0.6926], ["O", "4e", 0.2511, 0.6836, 0.1374], ["O", "4e", 0.37, 0.2177, 0.3828], ["O", "4e", 0.4242, 0.0618, 0.1301], ["O", "4e", 0.4956, 0.5723, 0.9694]], "relaxed_in": "r²SCAN", "starting_structure": "a measured one from the Crystallography Open Database"}, "values": {"filled_shells": {"Sc 3d": {"electrons_per_atom": 1.1, "centre_eV": -3.2, "lower_mark_eV": -6.5, "upper_mark_eV": -1.2}, "V 3d": {"electrons_per_atom": 2.9, "centre_eV": -3.17, "lower_mark_eV": -5.1, "upper_mark_eV": -1.6}, "Se 4p": {"electrons_per_atom": 2.1, "centre_eV": -4.91, "lower_mark_eV": -6.6, "upper_mark_eV": -1.3}, "O 2p": {"electrons_per_atom": 4.8, "centre_eV": -2.65, "lower_mark_eV": -5.8, "upper_mark_eV": -0.8}}, "shares_within_0.3_eV_of_the_valence_band_top_percent": {"O 2p": 75, "Se 4p": 10, "V 3d": 1, "Sc 3d": 1, "the rest": 12}, "shares_within_0.3_eV_of_the_conduction_band_bottom_percent": {"V 3d": 69, "O 2p": 19, "Se 4p": 6, "Sc 3d": 3, "the rest": 3}, "shares_of_the_highest_filled_state_percent": {"O 2p": 75, "Se 4p": 11, "Sc 3d": 1, "V 3d": 1, "the rest": 12}, "shares_of_the_lowest_empty_state_percent": {"V 3d": 72, "O 2p": 16, "Sc 3d": 5, "Se 4p": 4, "the rest": 3}}, "ground_state": {"method": "r²SCAN", "program": "our DFT code", "energy_above_hull_meV_per_atom": 7, "magnetic_order": "none"}, "notes_on_the_results": {"notes": ["The remaining notes are on the crystal's structure and ground state.", "The crystal lies 7 meV per atom above another structure of this formula, a measured one (COD 4336278) in space group P2_1/c too but with its atoms arranged differently."]}, "run_times": {"this_property": ["Our DFT code, r²SCAN single point with density of states (48 atoms, 48 k-points, 324-point k-mesh for the density of states): 3.0 min on 16 vCPUs (AMD EPYC)."]}}